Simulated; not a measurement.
{"formula": "Zr2O(AsO4)2", "space_group": "Cmce", "property": "refractive index and optical absorption", "method": {"name": "r²SCAN by independent particles, moved to HSE06's gap, without excitons, local fields, phonons or spin–orbit coupling", "program": "dft", "known_error": "In our tests on 54 crystals with direct gaps over 1.2 eV, it missed the refractive index measured below the gap by 3% on average, while Abbe numbers were about a quarter too high, and absorption near the edge was often only half the measured."}, "notes": ["The onsets share the error of HSE06's gap. In our tests on 19 crystals other than halides to which it gave over 6 eV, HSE06 missed the measured gap, mostly an edge of absorption, by 0.65 eV on average, and was usually too narrow.", "The remaining notes are on the crystal's structure and ground state.", "The gap in r²SCAN is typically 20 to 30% too narrow, by our tests."], "structure": {"cell": {"a": 6.774, "b": 8.989, "c": 12.305}, "sites": [["Zr", "8f", 0, 0.2017, 0.0574], ["As", "8f", 0, 0.1012, 0.3503], ["O", "4a", 0, 0, 0], ["O", "8f", 0, 0.0777, 0.6198], ["O", "8f", 0, 0.1259, 0.2173], ["O", "16g", 0.1808, 0.1968, 0.4174]], "relaxed_in": "r²SCAN", "starting_structure": "a guess, made by putting other elements into another crystal's structure, and relaxing or resizing it with learned potentials"}, "values": {"refractive_index_at_long_wavelengths": 1.81, "electronic_permittivity": 3.27, "refractive_index_at_589_nm": 1.84, "refractive_index_at_589_nm_by_polarisation": {"along a": 1.75, "along b": 1.91, "along c": 1.85}, "birefringence_at_long_wavelengths": 0.149, "birefringence_at_589_nm": 0.162, "abbe_number": 42, "onset_of_direct_absorption_at_1_per_μm_eV": 6.35, "onset_above_band_gap_eV": 0.15, "onset_of_direct_absorption_at_10_per_μm_eV": 6.64, "direct_absorption_at_589_nm_per_μm": 0, "efficiency_of_an_ideal_solar_cell_0.5_μm_thick_by_direct_absorption_percent": 0.0}, "ground_state": {"method": "r²SCAN", "program": "dft", "energy_above_hull_meV_per_atom": 8, "magnetic_order": "none"}, "notes_on_the_results": {"notes": ["Every transition is moved up by 1.21 eV, which makes the least direct gap 6.20 eV, as in HSE06. That is also its band gap.", "The transition across r²SCAN's least direct gap, at Γ, is weak: its Kane energy 2|p|²/m is 0.04 eV, as a mean over polarisations (0.12 along a, 0.00 along b and 0.00 along c). That is summed over the 2 transitions within about 0.03 eV of the lowest. The first transition at that point whose mean Kane energy is 1 eV or more lies 0.28 eV higher.", "Some polarisation reaches 1 per μm at 6.34 eV, and at 6.47 eV all of them do, a spread of 0.13 eV. By axis, it is first reached at 6.47 eV along a, 6.34 eV along b and 6.34 eV along c.", "Up to 13 eV, the mean ε₂, smoothed by 0.1 eV, has peaks of 4.5 at 7.0 eV, 5.5 at 8.1 eV and 3.5 at 12.0 eV.", "The remaining notes are on the crystal's structure and ground state.", "The crystal lies 8 meV per atom above another structure of this formula, one built by analogy with a form of Zr₂P₂O₉, in space group C2/m."]}, "run_times": {"this_property": ["HSE06 single point with band energies (26 atoms, 16 k-points, bands at 5 k-points): 23 s on 16 vCPUs (AMD EPYC).", "r²SCAN single point with independent-particle optics (26 atoms, 48 k-points, 24-point k-mesh for the optics, 208 bands, k·p interpolation between the k-points): 1.8 min on 4 vCPUs (AMD EPYC).", "r²SCAN single point with independent-particle optics (26 atoms, 48 k-points, 1 k-point for the optics, 70 empty bands): 27 s on 4 vCPUs (AMD EPYC).", "Together these used 15 vCPU-minutes."]}}